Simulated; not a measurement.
{"formula": "CdNiRhF6", "space_group": "P-31c", "property": "effective masses", "method": {"name": "r²SCAN+U without spin–orbit coupling or phonons, as the bare bands' conductivity masses, averaged over each edge's carriers at 300 K", "program": "The DFT code and BoltzTraP2 26.3.1"}, "notes": ["A carrier's mass is the harmonic mean over directions.", "The distance to the next band is the least at one k-point, among the states within 0.1 eV of the edge.", "The masses are averaged over magnetic domains.", "A density-of-states mass is that of one band with both spins which would hold as many carriers.", "The moments are held in their order, which a real crystal may have lost at 300 K. Another order, even of nearly the same energy, can halve or double a heavy mass.", "These masses can depend strongly on the U, and with the same U two codes differed by a quarter in one of our tests. Real carriers in such a crystal may hop as small polarons, which are left out.", "Coordinates of k are in the reciprocal axes of the conventional cell.", "The remaining notes are on the crystal's structure and ground state.", "r²SCAN+U can choose the wrong magnetic order, or give one to a crystal that really has none."], "caution": "Some of these results are doubtful; see the notes after them.", "structure": {"cell": {"a": 5.374, "c": 9.466}, "sites": [["Cd", "2b", 0, 0, 0], ["Ni", "2c", "1/3", "2/3", 0.25], ["Rh", "2d", "2/3", "1/3", 0.25], ["F", "12i", 0.0187, 0.3541, 0.1338]], "relaxed_in": "r²SCAN+U (U = 2.4 eV on Ni)", "starting_structure": "a calculated one from the Alexandria database"}, "values": {"electron_mass_mₑ": 4.1, "electron_masses_by_direction_mₑ": {"in the ab plane": 4.3, "along c": 3.7}, "electron_density_of_states_mass_mₑ": 3.5, "effective_density_of_conduction_states_at_300_K_per_cm3": 1.7e+20, "conduction_bottom_at": "near k = (0.44, −0.22, 0.42)", "distance_to_the_next_conduction_band_of_its_spin_eV": 0.07, "distance_to_the_conduction_bottom_of_the_other_spin_eV": 0.6, "hole_mass_mₑ": 7.9, "hole_masses_by_direction_mₑ": {"in the ab plane": 7.5, "along c": 8.7}, "hole_density_of_states_mass_mₑ": 5.0, "effective_density_of_valence_states_at_300_K_per_cm3": 2.8e+20, "valence_top_at": "Γ", "distance_to_the_next_valence_band_of_its_spin_eV": 0.0, "distance_to_the_valence_top_of_the_other_spin_eV": 0.56}, "ground_state": {"method": "r²SCAN+U", "program": "dft", "energy_above_hull_meV_per_atom": 132, "magnetic_order": "ferrimagnetic", "kind_of_order_is_decided_in_this_method": false}, "notes_on_the_results": {"notes": ["The gap of these bands, 0.88 eV, is well under HSE06's, 2.72, but HSE06 can overstate the gaps of such compounds, so either may be the nearer.", "The remaining notes are on the crystal's structure and ground state.", "The magnetic order is undecided, since the lowest states are too close to rank with confidence.", "The gap depends on the order: in r²SCAN+U and on the same k-points, another state, with opposed spins and no net moment, has a gap that is 0.12 eV wider.", "A distortion to a lower symmetry strains the crystal by up to 2.6% and shifts atoms by up to 0.07 Å, which is averaged out in the structure that is given.", "The crystal has moments on Rh, which has no U, and in our tests on such compounds the gap in r²SCAN+U was typically a third of HSE06's.", "The ground state leaves out spin–orbit coupling, which is strong on Rh, and can change or remove the moments, and with them the order and any gap."], "on_the_method": {"known_error": "We have no test on magnets or on bands as narrow as its electrons' and holes', whose masses depend strongly on the functional and the U, and whose real carriers often hop as small polarons."}}, "run_times": {"this_property": ["r²SCAN+U single point with band energies, 6 runs (18 atoms, 160 k-points, spin-polarised): from 29 s (bands at 1 k-point) to 87 s (bands at 320 k-points) on 16 vCPUs (Intel Xeon), summing to 5.4 min.", "BoltzTraP2, band interpolation and Boltzmann transport (18 atoms, 4 bands, 419 irreducible k-points): 10 s on 4 vCPUs (AMD EPYC).", "Together these used 87 vCPU-minutes."]}}